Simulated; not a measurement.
{"formula": "Li4Ca(BO3)2", "space_group": "Pnnm", "property": "point defect", "of": {"defect": "O vacancy", "site": ["O", "4g", 0.0711, 0.6499, 0]}, "method": {"name": "HSE06 supercell at one k-point, with the atoms held where r²SCAN left them after a search in PBEsol, and corrected for its size", "program": "VASP 6.6.1, with our DFT code for the band gap and the permittivities, and pydefect 0.10.1 for the correction", "known_error": "Seven anion vacancies' levels were 0.5 eV from measured ones on average."}, "notes": ["Only the nearest neighbours are listed, so longer bonds may be left out.", "The remaining notes are on the crystal's structure and ground state.", "The gap in r²SCAN is typically 20 to 30% too narrow, by our tests."], "caution": "Some of these results are doubtful; see the notes after them.", "values": {"host_band_gap_eV": 6.68, "stable_charges": [2, 1, 0], "further_charges_may_be_stable": true, "transition_levels": [{"charges": "+2/+1", "above_valence_band_eV": 3.14, "below_conduction_band_eV": 3.54}, {"charges": "+1/0", "above_valence_band_eV": 3.34, "below_conduction_band_eV": 3.34}]}, "structure": {"cell": {"a": 8.055, "b": 9.211, "c": 3.464}, "sites": [["Li", "4g", 0.169, 0.4523, 0], ["Li", "4g", 0.4854, 0.8019, 0], ["Ca", "2a", 0, 0, 0], ["B", "4g", 0.2274, 0.7098, 0], ["O", "4g", 0.0711, 0.6499, 0], ["O", "4g", 0.2526, 0.8584, 0], ["O", "4g", 0.3647, 0.6188, 0]], "relaxed_in": "r²SCAN", "starting_structure": "a calculated one from the Materials Project"}, "ground_state": {"method": "r²SCAN", "program": "our DFT code", "energy_above_hull_meV_per_atom": 0, "magnetic_order": "none"}, "notes_on_the_results": {"notes": ["Charges from +2 to 0 were calculated, in a supercell of 104 atoms whose images lie 10.6 Å apart. There, at one mean-value k-point, away from Γ, VASP relaxed eight defect structures with PBEsol, and then, with r²SCAN, the best at each charge that the defect held. A relaxation stops, often at its first step in the second functional, once it is predicted to gain under 4 meV more in the first or 8 meV in the second, and that gain is counted. One that runs out of steps may have up to 50 meV left. The size correction (after Kumagai and Oba) uses a static permittivity of 5.6 to 11.6 by axis. Of three sites it is on the one that is lowest at a charge of +2, by 0.06 and 0.11 eV in PBEsol. Its other charges were started only there, and on another site its levels may differ.", "VASP then ran HSE06 on three of the defect's structures and on the perfect cell, with the atoms held. Those are the states that were stable in r²SCAN or might become so, and the hybrid hasn't tested any other charge. The valence-band top is the perfect cell's highest level, moved by r²SCAN's step from its k-point to the true top, and the gap of 6.7 eV is HSE06's by our DFT code.", "As the Fermi level rises through the gap, the defect's charge goes from +2 to +1, then 0. (+2/+1) lies 3.14 eV above the valence-band top and 3.54 eV below the conduction-band bottom. (+1/0) lies 3.34 eV above the valence-band top and 3.34 eV below the conduction-band bottom. No negative state was found to be stable in the gap.", "Counting from the valence-band top, the study from r²SCAN's energies, in the same gap, has (+2/+1) at 3.02 eV; (+1/0) at 3.37 eV.", "At a charge of +2, one Li atom nearby moves 1.3 Å away from the site, and then has 3 O at 1.91 to 2.10 Å. At a charge of +1, with one unpaired electron and 63% of the atoms' spin on one B and one O, its nearest B (at first 1.37 Å away) moves about 0.05 Å outwards. At a charge of 0, its nearest B (at first 1.37 Å away) moves about 0.1 Å inwards.", "No run was made at a negative charge, since the search stops where PBEsol shows no level of the defect's own for more electrons, so such a state isn't ruled out.", "The charge +1 is stable by only 0.10 eV, which is within this method's error, so it may not be stable at all. HSE06 often makes so wide a gap too narrow, by a few tenths of an eV or, in the widest, by over 2 eV, so levels may lie further from one edge or both than is given, and one just inside the true gap may be missed."]}, "run_times": {"this_property": ["Our DFT code, r²SCAN single point (26 atoms, 40 k-points): 9 s on 4 vCPUs (Intel Xeon).", "Our DFT code, HSE06 single point with band energies (26 atoms, 24 k-points, bands at 1 k-point): 60 s on 16 vCPUs (Intel Xeon).", "Our DFT code, r²SCAN single point with band energies (26 atoms, 108 k-points, bands at 4 k-points): 11 s on 4 vCPUs (Intel Xeon).", "Our DFT code, r²SCAN DFPT Γ-point phonons, permittivity and Born charges with their ground state (26 atoms, 40 k-points, further k-points of its own for the field's response): 39 s on 16 vCPUs (AMD EPYC).", "pydefect, finite-size charge corrections, 10 runs: 2 to 3 s each on 4 vCPUs (AMD EPYC), summing to 23 s.", "Its runs, timed or not, include those on the perfect crystal, and the semilocal search for the defect's structures."]}}